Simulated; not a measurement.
{"formula": "BaAu2O4", "space_group": "I4_1/a", "property": "point defect", "of": {"defect": "interstitial O"}, "method": {"name": "HSE06 supercell at one k-point, with the atoms held where r²SCAN left them after a search in PBEsol, and corrected for its size", "program": "VASP 6.6.1, with our DFT code for the band gap and the permittivities, and pydefect 0.10.1 for the correction", "known_error": "This sort of defect wasn't checked systematically, but donors' levels deeper than 0.1 eV were 0.3 eV from measured ones on average, and anion vacancies' 0.5 eV."}, "notes": ["Charges from 0 to −2 were calculated, in a supercell of 70 atoms whose images lie 10.3 Å apart. There, at one mean-value k-point, away from Γ, VASP relaxed nine defect structures with PBEsol, and then, with r²SCAN, the best at each charge that the defect held. A relaxation stops, often at its first step in the second functional, once it is predicted to gain under 4 meV more in the first or 8 meV in the second, and that gain is counted. One that runs out of steps may have up to 50 meV left. The size correction (after Kumagai and Oba) uses a static permittivity of 9.5 to 11.4 by axis.", "Only its likeliest places were calculated, so a lower one may have been missed. Only the nearest neighbours are listed, so longer bonds may be left out.", "The remaining notes are on the crystal's structure and ground state.", "In our tests on compounds of Rh, Ir, Pd, Pt or Au with oxygen or a halogen, the gap in r²SCAN was typically 30 to 50% narrower than HSE06's, which may itself be too wide."], "caution": "Some of these results are doubtful; see the notes after them.", "structure": {"origin_choice": 2, "cell": {"a": 6.472, "c": 10.27}, "sites": [["Ba", "4a", 0, 0.25, 0.125], ["Au", "8d", 0, 0, 0.5], ["O", "16f", 0.1491, 0.0153, 0.3291]], "relaxed_in": "r²SCAN", "starting_structure": "a measured one from the Crystallography Open Database"}, "values": {"host_band_gap_eV": 3.1, "stable_charges": [0], "further_charges_may_be_stable": true, "transition_levels": []}, "ground_state": {"method": "r²SCAN", "program": "our DFT code", "energy_above_hull_meV_per_atom": 0, "magnetic_order": "none"}, "notes_on_the_results": {"notes": ["VASP then ran HSE06 on three of the defect's structures and on the perfect cell, with the atoms held. Those are the states that were stable in r²SCAN or might become so, and the hybrid hasn't tested any other charge. The valence-band top is the perfect cell's highest level, moved by r²SCAN's step from its k-point to the true top, and the gap of 3.1 eV is HSE06's by our DFT code. These values leave out spin–orbit coupling, which narrows the ground state's gap by 0.09 eV.", "The defect is neutral at every Fermi level, with no level found in the gap. No positive state was found to be stable in the gap. No negative state was found to be stable in the gap.", "Counting from the valence-band top, the study from r²SCAN's energies, in the same gap, has no level in the gap.", "At a charge of 0, it has 1 O at 1.44 Å, and one O atom has moved 0.8 Å away from it.", "At a charge of 0, HSE06 leaves a force of 1.3 eV/Å, net of any in the perfect cell, on an atom, so that state might gain up to some tenths of an eV by relaxing.", "No run was made at a positive charge, since the search stops where PBEsol shows no level of the defect's own for more holes, so such a state isn't ruled out. Not every starting structure settled in the search for a distortion that traps a hole at a charge of −2, so a lower state at a charge of −1 may have been missed.", "HSE06 often makes so wide a gap too narrow, by a few tenths of an eV or, in the widest, by over 2 eV, so levels may lie further from one edge or both than is given, and one just inside the true gap may be missed."]}, "run_times": {"this_property": ["Our DFT code, r²SCAN single point (14 atoms, 4×4×4 k-mesh): 10 s on 4 vCPUs (AMD EPYC).", "Our DFT code, HSE06 single point with band energies (14 atoms, 4×4×4 k-mesh, bands at 2 k-points): 59 s on 16 vCPUs (AMD EPYC).", "Our DFT code, r²SCAN single point with band energies (14 atoms, 5×5×5 k-mesh, bands at 4 k-points): 13 s on 4 vCPUs (AMD EPYC).", "Our DFT code, r²SCAN DFPT Γ-point phonons, permittivity and Born charges with their ground state (14 atoms, 75 k-points, further k-points of its own for the field's response): 1.7 min on 4 vCPUs (Intel Xeon Platinum 8375C).", "pydefect, finite-size charge corrections, 16 runs: 2 to 5 s each on 4 vCPUs (AMD EPYC), summing to 43 s.", "Its runs, timed or not, include those on the perfect crystal, and the semilocal search for the defect's structures."]}}